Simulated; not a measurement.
{"formula": "La2PdGe3", "space_group": "Pmm2", "property": "electric field gradients and quadrupole couplings", "method": {"name": "r²SCAN", "program": "our DFT code", "known_error": "In our tests on 74 crystals, 83 quadrupole couplings of various elements lay typically 10% from the measured ones, and within 25% four times in five, though small ones can be far off."}, "notes": ["The gradients are for atoms at rest. Vzz is the tensor's principal value of largest size. A coupling is the size of eQVzz/h, for the isotope's tabulated quadrupole moment Q (Stone, IAEA, INDC(NDS)-0833, 2021). A site's number counts its element's sites in the structure's order.", "The gradient at Pd is what is left of large parts that cancel. In our repeats of gradients over 0.3 × 10²¹ V/m² that passed our other checks, our DFT code's and VASP's sizes differed by over a quarter at 3 of 36 sites of Pd and 12 of 55 of Pt."], "caution": "Some of these results are doubtful; see the notes after them.", "structure": {"cell": {"a": 4.29, "b": 4.42, "c": 7.366}, "sites": [["La", "1a", 0, 0, 0], ["La", "1b", 0, 0.5, 0.5016], ["Pd", "1c", 0.5, 0, 0.3292], ["Ge", "1c", 0.5, 0, 0.6642], ["Ge", "1d", 0.5, 0.5, 0.1738], ["Ge", "1d", 0.5, 0.5, 0.8345]], "relaxed_in": "r²SCAN", "starting_structure": "a guess, made by putting other elements into another crystal's structure, and relaxing or resizing it with learned potentials"}, "values": {"sites": {"La1": {"Vzz_1e21_V_per_m2": 1.53, "asymmetry": 0.01, "Vzz_axis": "along b", "isotope": "139La", "quadrupole_coupling_size_MHz": 7.64, "highest_NQR_line_MHz": 1.64}, "La2": {"Vzz_1e21_V_per_m2": 3.34, "asymmetry": 0.67, "Vzz_axis": "along b", "isotope": "139La", "quadrupole_coupling_size_MHz": 16.7, "highest_NQR_line_MHz": 3.4}, "Pd": {"Vzz_1e21_V_per_m2": 15.5, "asymmetry": 0.33, "isotope": "105Pd", "quadrupole_coupling_size_MHz": 248, "highest_NQR_line_MHz": 72.8}, "Ge1": {"Vzz_1e21_V_per_m2": 12.3, "asymmetry": 0.19, "isotope": "73Ge", "quadrupole_coupling_size_MHz": 58.4, "highest_NQR_line_MHz": 9.71}, "Ge2": {"Vzz_1e21_V_per_m2": 10.4, "asymmetry": 0.41, "isotope": "73Ge", "quadrupole_coupling_size_MHz": 49.3, "highest_NQR_line_MHz": 8.11}, "Ge3": {"Vzz_1e21_V_per_m2": 8.59, "asymmetry": 0.77, "isotope": "73Ge", "quadrupole_coupling_size_MHz": 40.7, "highest_NQR_line_MHz": 6.45}}}, "ground_state": {"method": "r²SCAN", "program": "our DFT code", "energy_above_hull_meV_per_atom": 27, "magnetic_order": "none"}, "notes_on_the_results": {"notes": ["At Pd, Ge1, Ge2 and Ge3, a coarser mesh of k-points may change the gradient by up to a quarter, or by 0.04 × 10²¹ V/m² where it is small.", "The remaining notes are on the crystal's structure and ground state.", "The crystal lies 27 meV per atom above another structure of this formula, one from Alexandria in space group Fmmm."]}, "run_times": {"this_property": ["Our DFT code, r²SCAN single point with electric field gradients (6 atoms, 2,704 k-points): 52 s on 16 vCPUs (Intel Xeon).", "Our DFT code, r²SCAN single point with electric field gradients (6 atoms, 1,320 k-points): 1.8 min on 4 vCPUs (Intel Xeon).", "Together these used 21 vCPU-minutes."]}}